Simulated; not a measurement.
{"material": "GaN with Mg on 12.5% of the cation sites and compensating vacancies on 4.17% of the N sites, stress-free", "wanted": "its permittivity, stiffness and piezoelectric constants", "series": ["Wurtzites with 6 Mg on cation sites and 2 anion vacancies, in a cell of 48 formula units, stress-free: the host changes", "GaN with 3n Mg on cation sites and n anion vacancies, in a cell of 48 formula units, stress-free: the number n changes", "GaN with 6 X on cation sites and 2 anion vacancies, in a cell of 48 formula units, stress-free: the element X changes"], "method": "Plane-wave PAW DFT in our DFT code, at 0 K, in a neutral periodic cell of 48 formula units, Ga42Mg6N46, with a smooth cutoff centred at 570 eV (510 in HSE06). Structures were searched with the learned potential PET-MAD, and relaxed on the forces of r²SCAN+rVV10. The cations are in one fixed quasi-random arrangement. Vacancies and guest anions are on the lowest sites that a search of the stress-free phase found. The cell's a and c are relaxed, and it keeps its hexagonal shape. Values in r²SCAN, PBEsol, LDA and HSE06 are each relaxed again in that functional, on its own lattice. Gaps are between the last filled and the first empty level on four k-points that include Γ, after a search for lower electronic states. Optical permittivities and Born charges are by perturbation theory, on k-points that our DFT code refines. The ions' harmonic response, the stiffness and the Berry phases are by finite differences on a shifted 2×2×2 k-mesh, and in HSE06 on those four points.", "definitions": "Permittivities are relative and at fixed strain, stiffnesses are at fixed field, and piezoelectric constants are the proper ones. All are those of one domain, with no part from moving walls, hopping defects or a change of phase. Axis 3 is c, from a cation to the anion that it bonds along c, and the tensors are averaged about it. d33f = e33/C33 and e31f = e31 − e33·C13/C33 are a clamped film's, kt² = e33²/(e33² + ε₀·ε33·C33), and the sound speed is the longitudinal one at open circuit. The effective polar frequency is that at which one vibration with all the Born charges' strength would give the ions' part of the permittivity. The shifts are means along axis 3, for a field or a strain along it, and linearity is tested only there. Coordinations are Hoppe's effective ones.", "known_errors": ["Mean errors of r²SCAN+rVV10 against measurements at room temperature, with marks that were set beforehand: undoped wurtzites' stiffness, 5% on 15 values (mark 10%); undoped wurtzites' piezoelectric constants, 17% on 6 values (mark 20%); undoped wurtzites' static permittivity, 8% on 5 values (mark 15%); d33 in wurtzite alloys other than AlScN, 57% on 4 values (mark 30%), which misses; their gain in d33, 37% on 6 changes with doping (mark 50%); wurtzites' optical permittivity, 12% on 11 values (mark 10%) and 37% on 5 changes with doping (mark 50%), which misses.", "For GaN alone, the sizes were off by these amounts: static permittivity +0 to +1% (2 values); stiffness −2 to +5% (5 values); optical permittivity +1% (1 value).", "Most alloys' measured values are films' or resonators', and laboratories differ by up to about half, so that error may not all be the method's. Strained films, GaN's piezoelectric constants and hosts other than AlN, GaN and ZnO weren't checked against measurements.", "Against denser k-meshes, in three alloys, the semilocal permittivities, stiffnesses and e33 moved by 0.2% at most, and the shears' e by under 2%.", "In 8 polar cells VASP, along our DFT code's patterns of shifts, differed on average by 12.6% in the ions' part of ε33, 1.2% in e33 and 0.3% in C33.", "In 12 nitride alloys, the standard deviation between two or three quasi-random arrangements was 0 to 8% in e33, 1 to 12% in d33f and 0 to 5% in ε33."], "doubts": ["Some of these results are doubtful; see the notes after them."], "phases": {"wurtzite": {"static_permittivity_33": {"r²SCAN+rVV10": 11.1, "r²SCAN": 11.08, "PBEsol": 12.09, "LDA": 11.56, "HSE06": 10.49}, "static_permittivity_11": {"r²SCAN+rVV10": 9.98, "r²SCAN": 9.93, "PBEsol": 10.94, "LDA": 10.49, "HSE06": 9.31}, "optical_permittivity_33": {"r²SCAN+rVV10": 5.94, "r²SCAN": 5.84, "PBEsol": 6.77, "LDA": 6.5, "HSE06": 5.26}, "optical_permittivity_11": {"r²SCAN+rVV10": 5.83, "r²SCAN": 5.73, "PBEsol": 6.67, "LDA": 6.43, "HSE06": 5.16}, "e33_C_per_m2": {"r²SCAN+rVV10": 1.04, "r²SCAN": 0.98, "PBEsol": 0.99, "LDA": 1.05, "HSE06": 1.0}, "e31_C_per_m2": {"r²SCAN+rVV10": -0.5, "r²SCAN": -0.46, "PBEsol": -0.49, "LDA": -0.52, "HSE06": -0.46}, "e15_C_per_m2": {"r²SCAN+rVV10": -0.34, "r²SCAN": -0.32, "PBEsol": -0.34, "LDA": -0.36, "HSE06": -0.32}, "d33_pm_per_V": {"r²SCAN+rVV10": 4.5, "r²SCAN": 4.2, "PBEsol": 4.6, "LDA": 4.6, "HSE06": 4.3}, "d31_pm_per_V": {"r²SCAN+rVV10": -2.2, "r²SCAN": -2.0, "PBEsol": -2.2, "LDA": -2.2, "HSE06": -2.0}, "d15_pm_per_V": {"r²SCAN+rVV10": -4.3, "r²SCAN": -4.0, "PBEsol": -4.5, "LDA": -4.7, "HSE06": -3.9}, "d33f_pm_per_V": {"r²SCAN+rVV10": 3.25, "r²SCAN": 3.07, "PBEsol": 3.29, "LDA": 3.25, "HSE06": 3.11}, "e31f_C_per_m2": {"r²SCAN+rVV10": -0.8, "r²SCAN": -0.74, "PBEsol": -0.77, "LDA": -0.83, "HSE06": -0.75}, "thickness_coupling_kt2_percent": {"r²SCAN+rVV10": 3.3, "r²SCAN": 3.0, "PBEsol": 3.0, "LDA": 3.2, "HSE06": 3.2}, "C33_GPa": {"r²SCAN+rVV10": 320, "r²SCAN": 318, "PBEsol": 303, "LDA": 324, "HSE06": 321}, "C11_GPa": {"r²SCAN+rVV10": 302, "r²SCAN": 300, "PBEsol": 283, "LDA": 302, "HSE06": 305}, "C12_GPa": {"r²SCAN+rVV10": 121, "r²SCAN": 117, "PBEsol": 113, "LDA": 122, "HSE06": 119}, "C13_GPa": {"r²SCAN+rVV10": 94, "r²SCAN": 91, "PBEsol": 88, "LDA": 95, "HSE06": 93}, "C44_GPa": {"r²SCAN+rVV10": 79, "r²SCAN": 80, "PBEsol": 74, "LDA": 78, "HSE06": 83}, "sound_speed_along_c_km_per_s": {"r²SCAN+rVV10": 7.73, "r²SCAN": 7.72, "PBEsol": 7.52, "LDA": 7.69, "HSE06": 7.76}, "gap_eV": {"r²SCAN+rVV10": 0.74, "r²SCAN": 0.84, "PBEsol": 0.46, "LDA": 0.49, "HSE06": 1.62}, "lattice_constants_A": {"r²SCAN+rVV10": [3.21, 5.204], "r²SCAN": [3.218, 5.216], "PBEsol": [3.216, 5.217], "LDA": [3.185, 5.17], "HSE06": [3.219, 5.209]}, "what_explains_them_in_r²SCAN+rVV10": {"c_over_a": 1.621, "mean_u": 0.3796, "least_and_most_buckling_of_a_column_A": [0.34, 0.71], "volume_per_cation_site_A3": 23.23, "density_g_per_cm3": 5.538, "by_element": {"Ga": {"coordination": 3.9, "bond_A": 1.943, "bader_charge_e": 1.65, "born_charge_11_33_e": [2.59, 2.71], "shift_against_N_pm_per_MV_per_cm": 0.24, "shift_against_N_pm_per_percent_of_strain": 0.84}, "Mg": {"coordination": 3.2, "bond_A": 1.995, "bader_charge_e": 1.66, "born_charge_11_33_e": [1.82, 1.95], "shift_against_N_pm_per_MV_per_cm": 0.39, "shift_against_N_pm_per_percent_of_strain": 1.96}, "N": {"coordination": 4.0, "bond_A": 1.948, "bader_charge_e": -1.72, "born_charge_11_33_e": [-2.6, -2.73]}}, "largest_shear_stress_that_the_held_shape_leaves_GPa": 0.3, "vacancies'_and_guest_anions'_sites": [{"what": "anion vacancy", "bonded_sites": ["Ga", "Mg", "Mg", "Mg"], "nearest_dopant_A": 2.0, "nearest_vacancy_A": 6.1}, {"what": "anion vacancy", "bonded_sites": ["Ga", "Ga", "Mg", "Mg"], "nearest_dopant_A": 2.0, "nearest_vacancy_A": 6.1}], "effective_polar_frequency_11_33_per_cm": [541, 508], "ions'_part_of_the_permittivity_33": {"linear": 5.17, "between fields of ±1 MV/cm": 5.17}, "with_the_ions_clamped": {"e33_C_per_m2": -0.69, "C33_GPa": 409}, "ions'_part_of_e33_C_per_m2": {"linear": 1.74, "between strains of ±0.5%": 1.73}}}}, "changes": {"from": "GaN, stress-free", "the wurtzite phase's static permittivity along c": {"r²SCAN+rVV10": 0.56, "r²SCAN": 0.45, "PBEsol": 0.9, "LDA": 0.86, "HSE06": 0.21, "methods_agree_on_the_sign": "yes"}, "the wurtzite phase's e33, in C/m²": {"r²SCAN+rVV10": 0.25, "r²SCAN": 0.25, "PBEsol": 0.24, "LDA": 0.24, "HSE06": 0.23, "methods_agree_on_the_sign": "yes"}, "the wurtzite phase's d33 with its plane clamped, in pm/V": {"r²SCAN+rVV10": 1.29, "r²SCAN": 1.25, "PBEsol": 1.33, "LDA": 1.27, "HSE06": 1.19, "methods_agree_on_the_sign": "yes"}, "the wurtzite phase's thickness coupling kt², in %": {"r²SCAN+rVV10": 1.7, "r²SCAN": 1.6, "PBEsol": 1.5, "LDA": 1.5, "HSE06": 1.6, "methods_agree_on_the_sign": "yes"}, "the wurtzite phase's C33, in GPa": {"r²SCAN+rVV10": -84, "r²SCAN": -81, "PBEsol": -79, "LDA": -85, "HSE06": -80, "methods_agree_on_the_sign": "yes"}}, "r²SCAN+rVV10_structure_of_the_wurtzite_phase": {"cell_A": [[9.631, 0.0, 0.0], [0.0, 11.121, 0.0], [0.0, 0.0, 10.409]], "fractional_positions": {"Ga": "0.0012 0.9995 0.9998; 0.1680 0.2463 0.0027; 0.9988 0.1640 0.2500; 0.1603 0.4158 0.2511; 0.0001 0.9987 0.4977; 0.1657 0.2496 0.4964; 0.9973 0.1628 0.7500; 0.1356 0.3989 0.7641; 0.0010 0.5050 0.0027; 0.1675 0.7499 0.0029; 0.0028 0.6696 0.2514; 0.1657 0.9166 0.2513; 0.9984 0.5008 0.4999; 0.1639 0.7551 0.4990; 0.0017 0.6710 0.7509; 0.1652 0.9182 0.7492; 0.3339 0.9986 0.9990; 0.5012 0.2473 0.0011; 0.3287 0.1624 0.2522; 0.4725 0.3946 0.2655; 0.5012 0.2426 0.5007; 0.3343 0.1603 0.7509; 0.3359 0.5023 0.0071; 0.4981 0.7515 0.0022; 0.3340 0.6753 0.2534; 0.4993 0.9182 0.2506; 0.5033 0.7540 0.5007; 0.5020 0.9200 0.7490; 0.6675 0.9989 0.0000; 0.8333 0.2467 0.0009; 0.6703 0.1615 0.2513; 0.6685 0.9970 0.4982; 0.8326 0.2488 0.5010; 0.6667 0.1629 0.7490; 0.8343 0.4158 0.7449; 0.6682 0.5031 0.9544; 0.8382 0.7533 0.0014; 0.8375 0.9179 0.2493; 0.6698 0.5016 0.5054; 0.8352 0.7496 0.5007; 0.6702 0.6749 0.7453; 0.8350 0.9176 0.7492", "Mg": "0.3337 0.9990 0.4983; 0.5139 0.4017 0.7540; 0.3301 0.5042 0.4655; 0.3331 0.6962 0.7578; 0.8560 0.4046 0.2612; 0.6680 0.6956 0.2606", "N": "0.0020 0.0011 0.1864; 0.1653 0.2504 0.1884; 0.9982 0.1661 0.4385; 0.1555 0.4132 0.4378; 0.9996 0.0016 0.6873; 0.1680 0.2489 0.6882; 0.0014 0.1672 0.9374; 0.1692 0.4162 0.9417; 0.0058 0.5061 0.1855; 0.1677 0.7512 0.1892; 0.9999 0.6652 0.4392; 0.1582 0.9161 0.4345; 0.0037 0.5018 0.6907; 0.1575 0.7546 0.6848; 0.0013 0.6676 0.9377; 0.1666 0.9157 0.9393; 0.3325 0.0006 0.1874; 0.5020 0.2450 0.1886; 0.3323 0.1750 0.4350; 0.5091 0.4119 0.4425; 0.3322 0.9973 0.6961; 0.4982 0.2385 0.6857; 0.3341 0.1672 0.9403; 0.5002 0.4168 0.9496; 0.3355 0.4997 0.1983; 0.4930 0.7541 0.1853; 0.3336 0.6789 0.4408; 0.5095 0.9151 0.4345; 0.5096 0.7557 0.6869; 0.3335 0.6636 0.9462; 0.5014 0.9169 0.9385; 0.6679 0.9977 0.1870; 0.8318 0.2424 0.1853; 0.6692 0.1641 0.4385; 0.8317 0.4163 0.4509; 0.6703 0.9997 0.6876; 0.8335 0.2495 0.6905; 0.6666 0.1664 0.9376; 0.8371 0.4158 0.9391; 0.8441 0.7541 0.1852; 0.6687 0.6639 0.4480; 0.8346 0.9154 0.4376; 0.6710 0.5054 0.6974; 0.8376 0.7524 0.6894; 0.6690 0.6712 0.9403; 0.8347 0.9183 0.9371"}}, "notes_on_the_results": {"doubts": ["In PBEsol and LDA the wurtzite phase's gap is under 0.6 eV, where a functional's error in the gap can weigh heavily on the responses."]}, "run_times": ["one phase's search with PET-MAD, and its r²SCAN+rVV10 relaxations in our DFT code, 2 runs (94 atoms): 1,120 to 1,583 s each on 8 vCPUs (AMD EPYC, Intel Xeon).", "r²SCAN+rVV10 relaxations and responses to fields and strains, for 1 phase, in our DFT code (94 atoms): 6,044 s on 16 vCPUs (Intel Xeon).", "the phases relaxed again in r²SCAN, in our DFT code, with steps from PET-MAD (94 atoms): 162 s on 8 vCPUs (Intel Xeon).", "r²SCAN relaxations and responses to fields and strains, for 1 phase, in our DFT code (94 atoms): 13,041 s on 16 vCPUs (Intel Xeon).", "the phases relaxed again in PBEsol, in our DFT code, with steps from PET-MAD (94 atoms): 56 s on 8 vCPUs (Intel Xeon).", "PBEsol relaxations and responses to fields and strains, for 1 phase, in our DFT code (94 atoms): 4,365 s on 16 vCPUs (AMD EPYC 9755).", "the phases relaxed again in LDA, in our DFT code, with steps from PET-MAD (94 atoms): 65 s on 8 vCPUs (Intel Xeon).", "LDA relaxations and responses to fields and strains, for 1 phase, in our DFT code (94 atoms): 4,455 s on 16 vCPUs (AMD EPYC 9755).", "HSE06 relaxations and responses to fields and strains, for 1 phase, in our DFT code (94 atoms): 24,601 s on 16 vCPUs (Intel Xeon 6975P-C)."]}